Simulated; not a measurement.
{"formula": "CuCdAlTe3", "space_group": "Cm", "property": "surface energy and band edges", "of": {"face": "(2 0 -1)", "terminations": ["Te, with Cu at 0.36 Å beneath it as cut", "Cd, with Te at 0.41 Å beneath it as cut"]}, "method": {"name": "r²SCAN+rVV10 on a slab", "program": "dft"}, "notes": ["The cut breaks 6.4 Cd–Te (2.81 Å) and 3.2 Cu–Te (2.59 Å) bonds per nm², for the two new faces together.", "The slab's two sides differ, so its energy and stress are their means, and any pair of numbers is in the order of the terminations.", "The slab is bare and stoichiometric. A learned potential (PET-OMat) chose its cut.", "The values leave out spin–orbit coupling.", "The remaining notes are on the crystal's structure and ground state.", "r²SCAN+rVV10 puts Cu's and Ag's filled d levels too high, so such a compound's gap is typically 0.6 to 1.1 eV too narrow, and can close."], "caution": "Some of these results are doubtful; see the notes after them.", "values": {"mean_surface_energy_J_per_m2": null, "ionisation_energy_eV": null, "electron_affinity_eV": null}, "structure": {"cell": {"a": 14.451, "b": 4.342, "c": 6.21, "beta": 115.33}, "sites": [["Cu", "2a", 0, 0, 0], ["Cd", "2a", 0.3326, 0, 0.3168], ["Al", "2a", 0.6598, 0, 0.6341], ["Te", "2a", 0.1513, 0, 0.8802], ["Te", "2a", 0.5046, 0, 0.2199], ["Te", "2a", 0.8347, 0, 0.606]], "relaxed_in": "r²SCAN+rVV10", "starting_structure": "a calculated one, made by putting other elements into a structure from the Materials Project or the Crystallography Open Database and relaxing it with the learned potential PET-OMat", "slab": {"atoms": 48, "thickness_A": 22.4, "surface_cell": {"a": 7.56, "b": 8.68, "gamma": 106.7}}}, "ground_state": {"method": "r²SCAN+rVV10", "program": "dft", "energy_above_hull_meV_per_atom": 16, "magnetic_order": "none"}, "notes_on_the_results": {"notes": ["As cut, the slab has an electric field inside, from a polar cut or from charge that passes between its sides, and it wasn't relaxed. Another termination of this face needn't have one. Such a field tilts a slab's levels, and makes its energy depend on its thickness. So its figures are unreliable, and none is given as a value."], "on_the_method": {"known_error": "None applies, since it gives no value."}}, "run_times": {"this_property": ["The learned potential PET-OMat, first guess at the structure, which DFT may not use (6 atoms): 8 s on 4 vCPUs (Intel Xeon).", "The learned potential PET-OMat, screening and relaxations of candidate slabs, 5 runs (at most 128 atoms): from 33 s (1 face) to 3.1 min (14 faces) on 16 vCPUs, summing to 6.8 min.", "r²SCAN+rVV10 relaxation in a fixed cell (30 atoms, 8 k-points, cell with vacuum, 5 steps): 5 s on one H100 GPU.", "r²SCAN+rVV10 relaxation in a fixed cell (48 atoms, 8 k-points, cell with vacuum, 6 steps): 1.8 min on 16 vCPUs (AMD EPYC).", "r²SCAN+rVV10 single point, 20 runs: from 15 s (12 atoms, 96 k-points) to 3.9 min (48 atoms, 56 k-points, cell with vacuum) on 16 vCPUs (AMD EPYC), summing to 28 min.", "r²SCAN+rVV10 single point, 4 runs (6 atoms): from 26 s (168 k-points) to 33 s (210 k-points) on 4 vCPUs, summing to 2.0 min.", "r²SCAN+rVV10 single point with band energies (48 atoms, 15 k-points, bands at 17 k-points, cell with vacuum): 2.8 min on 16 vCPUs (AMD EPYC).", "r²SCAN+rVV10 single point with band energies, 2 runs (6 atoms, bands at 1 k-point): 10 s (72 k-points) and 15 s (135 k-points) on 4 vCPUs (AMD EPYC).", "HSE06 single point with band energies (6 atoms, 72 k-points, bands at 2 k-points): 18 s on 16 vCPUs (AMD EPYC).", "HSE06 single point (30 atoms, 6 k-points, cell with vacuum): 17 min on 16 vCPUs (AMD EPYC).", "Together these used 15 vCPU-hours and 5 s of an H100.", "These runs were for 7 cuts of its faces together."]}}